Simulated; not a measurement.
{"formula": "Ba2Cu3ScO6", "space_group": "P4/mmm", "property": "relaxed structure and formation energy", "method": {"name": "r²SCAN", "program": "dft", "known_error": "On oxides and halides in our tests, it missed measured formation enthalpies by 0.07 eV per atom and volumes by 1% on average. Its competing phases and elements may have used any of our builds. Put on one zero, their energies agreed within 0.13 meV per atom in nine of ten, but about one magnetic run in fifty ended in another state."}, "notes": ["A learned potential took the relaxation's first steps, and DFT finished it. No distortion of lower symmetry was looked for, except any that an order of spins or orbitals brings, so the crystal may be unstable against one.", "The hull is built from a list of measured and predicted phases of these elements, in the same method. Most of those were relaxed by a learned potential and then loosely by DFT, which in a few left the potential's cell as it was.", "In our tests the cohesive energies of 22 transition metals missed by 0.4 eV per atom on average, and a compound carries its elements' errors in proportion.", "A label such as Cu1 counts that element's sites, in the structure's order.", "The formation energy is relative to bcc Ba, fcc Cu, hcp Sc (ferromagnetic in r²SCAN, unlike the real metal; the moments lower that metal by about 40 meV per Sc atom) and O₂ molecules.", "Our list of phases has no other structure of this formula, so none was compared.", "r²SCAN binds monovalent Cu in oxides too weakly against divalent Cu and the metal, by about 0.1 eV for each Cu atom in our test against measurement. So it makes Cu₂O unstable against CuO and Cu, though the real one is stable.", "Its gap is called direct or indirect in the zone of the magnetic cell, which is twice as large as the crystal's primitive cell and folds its bands.", "r²SCAN can choose the wrong magnetic order, or give one to a crystal that really has none."], "caution": "Some of these results are doubtful; see the notes after them.", "values": {"formation_energy_eV_per_atom": -2.064, "energy_above_hull_meV_per_atom": 58, "cohesive_energy_eV_per_atom": 5.13, "band_gap_eV": 0.32, "gap_is_direct": false, "least_direct_gap_eV": 0.81, "density_g_per_cm3": 5.91, "volume_Å3_per_atom": 14.2, "magnetic_order": "antiferromagnetic", "kind_of_order_is_decided_in_this_method": true, "net_moment_μB_per_formula_unit": 0.0, "dimensions_of_bonding": 3, "is_polar": false, "nearest_neighbours_Å": {"Cu–O": 1.8, "Sc–O": 2.31, "Ba–O": 2.73}, "neighbours": {"Ba": "8 O (4 at 2.73 and 4 at 2.95 Å)", "Cu1": "2 O at 1.80 Å (180° apart)", "Cu2": "5 O (4 at 1.90 and 1 at 2.67 Å) [CuO₄ square]", "Sc": "8 O at 2.31 Å [ScO₈ cube]", "O1": "2 Cu at 1.80 and 2.67 Å and 4 Ba at 2.73 Å", "O2": "2 Cu at 1.90 Å (171° apart), 2 Sc at 2.31 Å and 2 Ba at 2.95 Å"}, "shortest_distances_of_other_pairs_Å": {"Cu–Cu": 2.95, "Cu–Sc": 3.06, "Ba–Cu": 3.41, "Ba–Sc": 3.59, "Ba–Ba": 3.79, "Sc–Sc": 3.79}, "lowest_mixture_of_other_formulas": [{"formula": "Ba3Cu3Sc4O12", "space_group": "I4/mcm", "share_of_atoms": 0.367, "formation_energy_eV_per_atom": -2.794, "structure_is_from": "the Materials Project"}, {"formula": "Ba4Cu3ScO9", "space_group": "Pm-3n", "share_of_atoms": 0.283, "formation_energy_eV_per_atom": -2.284, "structure_is_by_analogy": true}, {"formula": "BaCu2O2", "space_group": "I4_1/amd", "share_of_atoms": 0.25, "formation_energy_eV_per_atom": -1.495, "structure_is_from": "the Materials Project"}, {"formula": "CuO", "space_group": "C2/c", "share_of_atoms": 0.1, "formation_energy_eV_per_atom": -0.771, "structure_is_from": "the Materials Project"}], "energy_above_that_mixture_meV_per_atom": 58}, "structure": {"cell": {"a": 3.785, "c": 11.888}, "sites": [["Ba", "2g", 0, 0, 0.1979], ["Cu", "1c", 0.5, 0.5, 0], ["Cu", "2h", 0.5, 0.5, 0.3758], ["Sc", "1b", 0, 0, 0.5], ["O", "2h", 0.5, 0.5, 0.1513], ["O", "4i", 0, 0.5, 0.3886]], "relaxed_in": "r²SCAN", "before_relaxation": {"source": "a calculated one from the Alexandria database", "space_group": "P4/mmm", "cell": {"a": 3.821, "c": 12.122}, "sites": [["Ba", "2g", 0, 0, 0.1989], ["Cu", "1c", 0.5, 0.5, 0], ["Cu", "2h", 0.5, 0.5, 0.3771], ["Sc", "1b", 0, 0, 0.5], ["O", "2h", 0.5, 0.5, 0.1499], ["O", "4i", 0, 0.5, 0.3898]]}}, "notes_on_the_results": {"notes": ["Through its 8 O, Ba shares faces with 4 Ba, 4 Cu and 1 Sc, and corners with 4 Ba, 4 Cu and 4 Sc. Through its 2 O, Cu1 shares corners with 8 Ba and 2 Cu (Cu–O–Cu 180°). Through its 5 O, Cu2 shares faces with 4 Ba, edges with 4 Sc, and corners with 5 Cu (Cu–O–Cu 171 to 180°). Through its 8 O, Sc shares faces with 2 Ba, edges with 8 Cu and 4 Sc, and corners with 8 Ba.", "Without a U, the gap in r²SCAN of a compound with moments on an open d shell can be several times too narrow."]}, "run_times": {"relaxation_and_ground_state": ["The learned potential PET-MAD, first guess at the structure, which DFT may not use (12 atoms): 22 s on 4 vCPUs (AMD EPYC).", "r²SCAN single point, 15 runs: from 8 s (12 atoms, 144 k-points, light settings) to 39 s (24 atoms, 72 k-points, spin-polarised, light settings) on 4 vCPUs, summing to 5.5 min.", "r²SCAN single point (24 atoms, 128 k-points, spin-polarised): 14 s on 16 vCPUs (AMD EPYC).", "r²SCAN relaxation, 4 runs: from 10 s (12 atoms, 256 k-points, 6 steps) to 29 s (24 atoms, 128 k-points, spin-polarised, 6 steps) on 16 vCPUs, summing to 72 s.", "r²SCAN single point with band energies, 2 runs (24 atoms, 128 k-points, spin-polarised): 20 s (bands at 14 k-points) and 26 s (bands at 55 k-points) on 16 vCPUs (AMD EPYC).", "Together these used 59 vCPU-minutes."]}}